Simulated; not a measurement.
{"formula": "TaNb3In2C2", "space_group": "P3m1", "property": "optical response and colour of a metal", "method": {"name": "r²SCAN", "program": "dft", "known_error": "In our tests on 21 metals, its reflectance near 633 nm missed the measured one by 4 percentage points in the median, but by 19 to 28 in copper, TiN and AuAl₂, and in an earlier test by 38 in VN."}, "notes": ["The spectrum is that of independent particles, without local fields or spin–orbit coupling. The free electrons' damping isn't calculated, but taken as 0.1 eV. The transitions between bands are smeared by 0.1 eV, and their lifetimes, which would smooth peaks and dips, are left out.", "A reflectance is a flat surface's at normal incidence, and the colour is that of its mirror reflection in daylight. They and ε are means over polarisations. The film is free-standing and has that mean ε, and the sunlight is AM1.5G. The sphere is far smaller than the wavelength, and a value for a range is a mean over photon energy.", "The lowest plasmon is taken as the first energy at which ε₁ rises through zero with an ε₂ under 2, or under 5 if that zero is sharp. The strongest peak of energy loss can lie far higher. Over 8 eV ε₁ often grazes zero, so the plasmon can be many eV wide, and another zero could have counted. Its energy hasn't been tested against measurement."], "values": {"unscreened_plasma_energy_of_free_electrons_eV": 4.27, "least_unscreened_plasma_energy_over_polarisations_eV": 3.1, "polarisation_of_plasmon_and_onset": "across c", "lowest_plasmon_eV": 17.65, "interband_onset_eV": null, "reflectance_percent": {"450 nm": 51, "550 nm": 46, "633 nm": 46, "650 nm": 46}, "permittivity_at_633_nm": {"ε1": 9.6, "ε2": 16}, "interband_ε2": {"0.5 eV": 24, "0.75 eV": 24, "1 eV": 39, "1.25 eV": 22, "1.5 eV": 14, "2 eV": 16, "3 eV": 20, "5 eV": 13}, "colour_CIELAB": {"L*": 74, "a*": 2, "b*": -4, "C*": 5}, "sunlight_absorbed_by_an_opaque_piece_percent": 48, "daylight_through_a_10_nm_film_percent": 24, "width_of_hyperbolic_range_eV": 0.0, "absorption_of_a_small_sphere_in_water_um2_per_um3": {"400 to 700 nm": 10, "700 to 1350 nm": 6.1}, "mean_interband_ε2_from_800_to_2500_nm": 25}, "structure": {"cell": {"a": 3.174, "c": 14.444}, "sites": [["Ta", "1a", 0, 0, 0], ["Nb", "1a", 0, 0, 0.334], ["Nb", "1b", "1/3", "2/3", 0.4995], ["Nb", "1b", "1/3", "2/3", 0.8349], ["In", "1a", 0, 0, 0.6673], ["In", "1b", "1/3", "2/3", 0.167], ["C", "1c", "2/3", "1/3", 0.4169], ["C", "1c", "2/3", "1/3", 0.9188]], "relaxed_in": "r²SCAN", "starting_structure": "a calculated one, made by putting other elements into a structure from the Materials Project or the Crystallography Open Database and relaxing it with the learned potential PET-OMat"}, "ground_state": {"method": "r²SCAN", "program": "dft", "energy_above_hull_meV_per_atom": 14, "magnetic_order": "none"}, "notes_on_the_results": {"notes": ["The free electrons' plasma energy is 4.27 eV (4.8 across c and 3.1 along c). The plasmon is given for light polarised across c, where the crystal conducts best. That polarisation's ε₁ first rises through zero at 0.82 eV, but with an ε₂ of 32 that is too damped to count as a plasmon. The lowest zero that is sharp, or has little loss, is the plasmon at 17.65 eV.", "Up to 8 eV, the mean ε₂ of the transitions between bands has local peaks of 39 at 1.0 eV, 22 at 2.8 eV and 15 at 5.2 eV. For light polarised across c, the ε₂ of the transitions between bands is already over 1 at 0.3 eV, the lowest energy that is looked at, so no onset is given. A clear window, in which it stays under 1 just above the plasmon, is looked for only where the plasmon lies under 5 eV.", "At 633 nm, depending on the polarisation, it reflects 45% across c and 48% along c, a contrast of 3 points.", "Between 0.5 and 5 eV, a small sphere of it in water absorbs with its most prominent peak at 4.53 eV, where its cross-section for each volume is 35 μm² per μm³ and ε is 1.3 + 8.2i for the polarisation that absorbs most. The sphere's plasmon needs ε₁ near −3.5 and a small ε₂.", "From 0.98 eV to 1.52 eV, ε₁ is negative for one polarisation and positive for another, and that is the widest of several such stretches. But to count as hyperbolic it has to be larger in size than ε₂ in both, and no such range is 0.05 eV wide. Within that stretch it comes nearest at 1.35 eV, where ε is −6.7 + 20i across c and 5.4 + 15i along c."]}, "run_times": {"this_property": ["r²SCAN single point with independent-particle optics (8 atoms, 576 k-points, 59 empty bands, k·p interpolation between the k-points): 48 min on 4 vCPUs (AMD EPYC)."]}}